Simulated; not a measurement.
{"formula": "Ba2Sr3Nb10O30", "space_group": "P1", "property": "effective masses", "method": {"name": "r²SCAN without spin–orbit coupling or phonons, as the bare bands' conductivity masses, averaged over each edge's carriers at 300 K", "program": "The DFT code and BoltzTraP2 26.3.1", "known_error": "We have no test on bands as narrow as its holes', whose masses depend strongly on the functional, and whose real carriers often hop as small polarons, while in our tests the electrons' masses of 12 semiconductors were 8% off HSE06's."}, "notes": ["A carrier's mass is the harmonic mean over directions.", "The distance to the next band is the least at one k-point, among the states within 0.1 eV of the edge.", "Values are capped at 50 mₑ. A heavier mass is only rough, and the interpolation's noise can make it far too light.", "Coordinates of k are in the reciprocal axes of the conventional cell.", "The remaining notes are on the crystal's structure and ground state.", "The gap in r²SCAN is typically 20 to 30% too narrow, by our tests."], "caution": "The crystal's structure or ground state is in some doubt; see the notes after the results.", "structure": {"cell": {"a": 3.946, "b": 12.626, "c": 12.614, "alpha": 89.54, "beta": 90.14, "gamma": 90.08}, "sites": [["Ba", "1a", -0.013, -0.0042, 0.0012], ["Ba", "1a", -0.012, 0.8129, 0.4741], ["Sr", "1a", -0.0145, 0.1608, 0.6665], ["Sr", "1a", -0.0124, 0.6671, 0.1643], ["Sr", "1a", -0.0128, 0.4484, 0.8025], ["Nb", "1a", 0.4835, 0.8805, 0.2363], ["Nb", "1a", 0.4819, 0.2328, 0.8792], ["Nb", "1a", 0.4925, 0.9448, 0.7377], ["Nb", "1a", 0.492, 0.7389, 0.9485], ["Nb", "1a", 0.5004, 0.0845, 0.4526], ["Nb", "1a", 0.5045, 0.4553, 0.0777], ["Nb", "1a", 0.4988, 0.5832, 0.3701], ["Nb", "1a", 0.4918, 0.3707, 0.5813], ["Nb", "1a", 0.5123, 0.654, 0.6632], ["Nb", "1a", 0.5217, 0.1787, 0.1753], ["O", "1a", 0.4775, 0.5042, 0.6795], ["O", "1a", 0.473, 0.6613, 0.8253], ["O", "1a", 0.4737, 0.3058, 0.7385], ["O", "1a", 0.4731, 0.6121, 0.0371], ["O", "1a", 0.4726, 0.0312, 0.61], ["O", "1a", 0.4737, 0.7369, 0.3124], ["O", "1a", 0.473, 0.8114, 0.1046], ["O", "1a", 0.4751, 0.1015, 0.8106], ["O", "1a", 0.4733, 0.1646, 0.3269], ["O", "1a", 0.4743, 0.3283, 0.159], ["O", "1a", 0.4766, 0.6675, 0.514], ["O", "1a", 0.4765, 0.8195, 0.6617], ["O", "1a", 0.4752, 0.1615, 0.014], ["O", "1a", 0.4744, 0.2298, 0.5367], ["O", "1a", 0.4765, 0.5345, 0.2314], ["O", "1a", 0.4761, 0.0144, 0.1661], ["O", "1a", 0.475, 0.4541, 0.4569], ["O", "1a", 0.473, 0.8868, 0.8873], ["O", "1a", 0.478, 0.396, 0.9396], ["O", "1a", 0.4764, 0.9469, 0.3921], ["O", "1a", 0.9747, 0.0839, 0.4742], ["O", "1a", 0.9758, 0.3697, 0.6058], ["O", "1a", 0.976, 0.4743, 0.081], ["O", "1a", 0.9766, 0.6014, 0.3721], ["O", "1a", 0.9737, 0.7537, 0.9691], ["O", "1a", 0.976, 0.8721, 0.2503], ["O", "1a", 0.9747, 0.9648, 0.7509], ["O", "1a", 0.9766, 0.2498, 0.8746], ["O", "1a", 0.9813, 0.6614, 0.6694], ["O", "1a", 0.9796, 0.1649, 0.164]], "relaxed_in": "r²SCAN", "starting_structure": "a calculated one from the Materials Project"}, "values": {"electron_mass_mₑ": 1.3, "electron_masses_by_direction_mₑ": {"along a": 0.51, "along [011]": 2.8, "along [01−1]": "over 50"}, "electron_density_of_states_mass_mₑ": 2.3, "effective_density_of_conduction_states_at_300_K_per_cm3": 9e+19, "conduction_bottom_at": "near k = (0, 0.25, 0.25)", "distance_to_the_next_conduction_band_eV": 0.07, "hole_mass_mₑ": 3.0, "hole_masses_by_direction_mₑ": {"along a": 1.0, "at 20° from [01−1]": "over 50", "at 20° from [011]": "over 50"}, "hole_density_of_states_mass_mₑ": 4.5, "effective_density_of_valence_states_at_300_K_per_cm3": 2.4e+20, "valence_top_at": "zone-boundary point k = (0.5, 0, 0)", "distance_to_the_next_valence_band_eV": 0.07}, "ground_state": {"method": "r²SCAN", "program": "dft", "energy_above_hull_meV_per_atom": 32, "magnetic_order": "none"}, "notes_on_the_results": {"notes": ["Electrons, whose edge lies at a point near k = (0, 0.25, 0.25): 0.51 mₑ along a, 2.77 along [011] and 58 along [01−1], with a harmonic mean of 1.27. Their density-of-states mass, with all bands and valleys, is 2.35 mₑ. At the edge's own wavevector, the next band lies 0.17 eV higher. Among the states within 0.1 eV of the edge, that vertical distance falls to about 0.07 eV.", "Holes, whose edge lies at the zone-boundary point k = (0.5, 0, 0): 1.03 mₑ along a, 56 at 20° from [01−1] and 280 at 20° from [011], with a harmonic mean of 3.02. Their density-of-states mass, with all bands and valleys, is 4.48 mₑ. At the edge's own wavevector, the next band lies 0.10 eV lower. Among the states within 0.1 eV of the edge, that vertical distance falls to about 0.07 eV.", "The remaining notes are on the crystal's structure and ground state.", "The crystal's relaxation moved far from the starting structure."]}, "run_times": {"this_property": ["r²SCAN single point with band energies, 6 runs (45 atoms, 16 k-points): from 17 s (bands at 1 k-point) to 6.8 min (bands at 320 k-points) on 16 vCPUs, summing to 20 min.", "BoltzTraP2, band interpolation and Boltzmann transport (45 atoms, 14 bands, 556 irreducible k-points): 6 s on 4 vCPUs (AMD EPYC).", "Together these used 5.5 vCPU-hours."]}}